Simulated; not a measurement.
{"formula": "CuSO4", "space_group": "P-1", "property": "magnetic ground state among collinear orders", "method": {"name": "r²SCAN", "program": "dft", "known_error": "On insulators without a U in our tests, it told rightly whether a magnet has a net moment or is an antiferromagnet in 124 of 135, missed measured ordered moments by 0.4 μB on average, and gave an order to 9 of 22 that really have none. Its competing phases and elements may have used any of our builds. Put on one zero, their energies agreed within 0.13 meV per atom in nine of ten, but about one magnetic run in fifty ended in another state."}, "notes": ["The moments are spins alone, and a site's is that within a sphere whose radius is about 0.4 of its atom's shortest bond.", "A label such as Cu1 counts that element's sites, in the structure's order."], "caution": "Some of these results are doubtful; see the notes after them.", "values": {"magnetic_order": "antiferromagnetic", "kind_of_order_is_decided_in_this_method": true, "net_moment_μB_per_formula_unit": 0.0, "site_moments_μB": {"Cu1": [0.71, -0.71], "Cu2": [0.69, -0.69], "O1": [0.05, -0.05], "O2": [0.04, -0.04], "O3": [0.03, -0.03], "O4": [0.06, -0.06]}, "list_of_orders": [{"order": "the ground state's order (spins opposed in all of the Cu1–Cu2 pairs at 4.17 Å, none at 4.47 Å, all of the Cu1–Cu1 pairs at 4.64 Å and none at 4.81 Å)", "energy_meV_per_magnetic_atom": -9.5}, {"order": "spins opposed in none of the Cu1–Cu2 pairs at 4.17 Å, all at 4.47 Å, all of the Cu1–Cu1 pairs at 4.64 Å and all at 4.81 Å", "energy_meV_per_magnetic_atom": -8.4}, {"order": "spins opposed in none of the Cu1–Cu2 pairs at 4.17 Å, none at 4.47 Å, none of the Cu1–Cu1 pairs at 4.64 Å and all at 4.81 Å", "energy_meV_per_magnetic_atom": -8.3}, {"order": "parallel spins", "energy_meV_per_magnetic_atom": 0}]}, "structure": {"cell": {"a": 4.805, "b": 4.64, "c": 7.391, "alpha": 84.8, "beta": 69.92, "gamma": 75.13}, "sites": [["Cu", "1a", 0, 0, 0], ["Cu", "1h", 0.5, 0.5, 0.5], ["S", "2i", 0.159, 0.413, 0.2329], ["O", "2i", -0.0784, 0.3089, 0.3931], ["O", "2i", -0.0612, 0.2613, 0.7907], ["O", "2i", 0.2251, 0.2561, 0.0523], ["O", "2i", 0.4467, 0.3374, 0.2809]], "relaxed_in": "r²SCAN", "starting_structure": "a calculated one from the Open Quantum Materials Database"}, "ground_state": {"method": "r²SCAN", "program": "dft", "energy_above_hull_meV_per_atom": 18}, "notes_on_the_results": {"notes": ["By their coarse meshes of k-points, the list's energies can be several meV off.", "The crystal's relaxation moved far from the starting structure.", "The crystal lies 18 meV per atom above another structure of this formula, a measured one (COD 9009830) in space group Pnma.", "Spins are opposed in all of the Cu1–Cu2 pairs at 4.17 Å and in none at 4.47 Å. The spins form alternating (011) layers, 3.8 Å apart.", "This is the lowest state found from 18 collinear starts. The list's distances and energies, per Cu, are from rougher runs with fewer k-points, on the structure relaxed from parallel spins. With the full k-points, and relaxed only where that promised a gain, this state lies 9.5 meV per Cu below parallel spins. Relaxing this order promised next to no gain, so its structure is the one to which the parallel start relaxed. The list leaves out further states, from −8.2 up.", "Without a U, the gap in r²SCAN of a compound with moments on an open d shell can be several times too narrow."]}}